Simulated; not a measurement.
{"formula": "MgInF3", "space_group": "C2/m", "property": "band gap", "method": {"name": "HSE06, without phonons or spin–orbit coupling, but for the values that name the coupling", "program": "dft", "known_error": "In our tests on 31 oxides and halides of Zn, Cd, Ga, In, Ge, Sn or Sb, HSE06's gap was nearly always narrower than the measured one, by 0.55 eV on average."}, "notes": ["HSE06's band edges were sought on its k-mesh, at points where the ground state's bands lie at or near their edges, and where its own levels pointed to a narrower gap. So a place that symmetry doesn't fix is usually taken from those bands, and is only rough.", "Coordinates of k are in the reciprocal axes of the conventional cell."], "values": {"band_gap_eV": 2.89, "gap_type": "indirect", "valence_top_at": "near k = (0, 0.33, 0)", "conduction_bottom_at": "near k = (0, 0.57, 0.01)", "least_direct_gap_eV": 3.23, "least_direct_gap_at": "near k = (0.02, 0.39, 0.46)", "band_gap_with_spin_orbit_eV": 2.87}, "structure": {"cell": {"a": 9.688, "b": 3.886, "c": 8.736, "beta": 105.75}, "sites": [["Mg", "4i", 0.1296, 0, 0.4344], ["In", "4i", 0.3538, 0, 0.15], ["F", "4i", 0.0815, 0, 0.6466], ["F", "4i", 0.1574, 0, 0.2267], ["F", "4i", 0.3429, 0, 0.5394]], "relaxed_in": "r²SCAN+rVV10", "starting_structure": "a calculated one from the Alexandria database"}, "ground_state": {"method": "r²SCAN+rVV10", "program": "dft", "energy_above_hull_meV_per_atom": 94, "band_gap_eV": 2.46, "magnetic_order": "none"}, "notes_on_the_results": {"notes": ["The gap with spin–orbit coupling is HSE06's, less the 0.02 eV that the coupling takes from the gap in r²SCAN on this structure."]}, "run_times": {"this_property": ["HSE06 single point with band energies (10 atoms, 60 k-points, bands at 6 k-points): 24 s on 16 vCPUs (AMD EPYC).", "r²SCAN single point, 2 runs (10 atoms): 9 s (60 k-points) and 18 s (240 k-points) on 4 vCPUs (AMD EPYC).", "r²SCAN single point with band energies, 3 runs (10 atoms, 60 k-points): from 7 s (bands at 30 k-points) to 18 s (bands at 114 k-points) on 4 vCPUs (AMD EPYC), summing to 36 s.", "r²SCAN+SOC single point with band energies (10 atoms, 60 k-points, with a search for the band edges over many further k-points): 18 s on 16 vCPUs (AMD EPYC).", "Together these used 15 vCPU-minutes.", "Of these, the runs added for a study of the band edges with spin–orbit coupling (methods run: r²SCAN, r²SCAN+SOC) used 9.0 vCPU-minutes.", "A calculation may also rest on runs that weren't added for it."]}}